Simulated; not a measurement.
{"series": "XPS lines: interstitial H in a stack of Si₀.₅Ge₀.₅ on Si(001), by its depth at interface 1, the (001) interface of Si₀.₅Ge₀.₅ under Si", "what_changes": "its depth. The atom with the hole differs too, as each member says", "about": "These values are gathered from the members' own records, and the series may have further members that aren't given here. A pair of members is compared in the methods that have both. The methods disagree on it if two put it in opposite orders, each by more than any stated margin, and it's otherwise too close to tell if one is within that margin. Signs are counted likewise. A percentage is null where the mean size is within the margin. Agreement between methods doesn't show that they're right.", "quantities": [{"quantity": "the change that the defect makes in an atom's Ge 2p binding energy, in eV, with the defect in charge −1", "methods_and_checks": ["XPS binding energies by ΔSCF in VASP 6.6.1, with plane waves to 420 eV and PAW potentials, in the screened hybrid HSE06, the meta-GGA r²SCAN and the GGA PBEsol, each self-consistent. A binding energy is the total energy with one core electron taken from one atom, less the ground state's, with the atoms held. The valence electrons relax about the hole. The hole is spherical and has no spin, and the other core electrons are frozen, so there are no multiplets, spin–orbit splittings, satellites or widths. The structures were relaxed beforehand in our DFT code's HSE06. The runs have the one k-point (¼, ¼, ¼). The electron leaves the cell, and the hole's periodic images are removed by this study's own solution of Komsa and Pasquarello's model, with the layers' calculated optical permittivities. That leaves a lone hole at its nearest interface, with the thick layer on each side going on for ever, and with any layer of under 8.5 Å between them as it is. No layer has free carriers. The defect has the lowest form that a search found near its site, from starts that were built by rule or proposed by learned potentials. It's named as it was built, and its bonds show what it became. Only a few of the added and near atoms have a hole. Most near ones were picked for a bond to an added atom or for the largest change of their potential in our DFT code, so they aren't typical. Each charge has the spin that a search for lower electronic states found in our DFT code, and keeps it with the hole. Of the charges that stayed at the defect, those given are up to three that HSE06 has lowest as the Fermi level crosses the gap of Si₀.₅Ge₀.₅, with the one at its top, and the neutral one of a bare O vacancy. None under −4 was tried, and those over +4 only for some impurities and added protons. The defect's own images are removed by that model too, with static permittivities, and its cell is lined up with the clean stack at the far atoms. Each binding energy is calculated as a difference from the same line in a gas. A shift uses no measured value. The valence edge of Si₀.₅Ge₀.₅ is its bulk's, at the layer's middle in the clean stack, in each functional's own bands, and a crystal's includes spin–orbit coupling. Its distance from this cell's last filled level is our DFT code's, with r²SCAN's for PBEsol. A measurement from the Fermi level is higher by that level's height over the edge. Against measurements, this study's HSE06 values (r²SCAN's at metals) were off on average by 0.32 eV (28.4%) in 55 shifts of atoms at interfaces or defects (with the right sign in 50 of the 51 of 0.3 eV or more), 0.33 eV (12.1%) in 16 shifts between layers (with the right sign in 16 of the 16 of 0.3 eV or more) and 0.42 eV (42% of a typical shift of 1 eV) in 38 lines counted from another element's or from a metal's Fermi level. Our marks are 25% with nine right signs in ten for each of the first two groups, and 0.5 eV for the third. By those, the first misses. Without GeO₂'s values, whose miss led us to change Ge's PAW file, the first group was 0.29 eV (26.6%) off, and the first misses. 49 more measured values have no calculated one. A measured peak's assignment to a bonding is itself often inferred, and some were measured on another shell, as Ga's and Ge's 3d. Of the shifts in the first two groups, Ge's 5 were 0.70 eV (39%) off, too small. As a test of the frozen core, HSE06's shifts between gas molecules were set against all-electron ΔSCF in PySCF: Ge 2p was, on average over 4 shifts, 0.04 eV (1%) too large. Each value is one atom's, in one small model, and atoms of one bonding differ by a few tenths of an eV in a glass. The core is frozen but for the hole."], "members": [{"member": "interstitial H, 7.9 Å into the Si₀.₅Ge₀.₅ from interface 1: Ge64, 2.9 Å from the defect's centre, with bonds to two Ge and two Si", "HSE06": -0.26, "r²SCAN": -0.25, "PBEsol": -0.21}, {"member": "interstitial H, 0.9 Å into the Si₀.₅Ge₀.₅ from interface 1: Ge111, 2.8 Å from the defect's centre, with bonds to three Si and one Ge", "HSE06": -0.28, "r²SCAN": -0.26, "PBEsol": -0.22}], "agreement": {"margin": 0.1, "all methods": {"on_each_member's_sign": {"agree": 2, "disagree": 0}, "on_each_pair's_order": {"agree": 0, "disagree": 0, "too_close_to_tell": 1}}, "r²SCAN against HSE06": {"on_each_member's_sign": {"agree": 2, "disagree": 0}, "on_each_pair's_order": {"agree": 0, "disagree": 0, "too_close_to_tell": 1}, "mean_difference": 0.015, "mean_absolute_difference_as_percent_of_the_mean_size": 5.6, "mean_absolute_difference_in_changes_between_members_as_percent_of_their_mean_size": null}, "PBEsol against HSE06": {"on_each_member's_sign": {"agree": 2, "disagree": 0}, "on_each_pair's_order": {"agree": 0, "disagree": 0, "too_close_to_tell": 1}, "mean_difference": 0.055, "mean_absolute_difference_as_percent_of_the_mean_size": 20.4, "mean_absolute_difference_in_changes_between_members_as_percent_of_their_mean_size": null}}}, {"quantity": "the change that the defect makes in an atom's Si 2p binding energy, in eV, with the defect in charge −1", "methods_and_checks": ["XPS binding energies by ΔSCF in VASP 6.6.1, with plane waves to 420 eV and PAW potentials, in the screened hybrid HSE06, the meta-GGA r²SCAN and the GGA PBEsol, each self-consistent. A binding energy is the total energy with one core electron taken from one atom, less the ground state's, with the atoms held. The valence electrons relax about the hole. The hole is spherical and has no spin, and the other core electrons are frozen, so there are no multiplets, spin–orbit splittings, satellites or widths. The structures were relaxed beforehand in our DFT code's HSE06. The runs have the one k-point (¼, ¼, ¼). The electron leaves the cell, and the hole's periodic images are removed by this study's own solution of Komsa and Pasquarello's model, with the layers' calculated optical permittivities. That leaves a lone hole at its nearest interface, with the thick layer on each side going on for ever, and with any layer of under 8.5 Å between them as it is. No layer has free carriers. The defect has the lowest form that a search found near its site, from starts that were built by rule or proposed by learned potentials. It's named as it was built, and its bonds show what it became. Only a few of the added and near atoms have a hole. Most near ones were picked for a bond to an added atom or for the largest change of their potential in our DFT code, so they aren't typical. Each charge has the spin that a search for lower electronic states found in our DFT code, and keeps it with the hole. Of the charges that stayed at the defect, those given are up to three that HSE06 has lowest as the Fermi level crosses the gap of Si₀.₅Ge₀.₅, with the one at its top, and the neutral one of a bare O vacancy. None under −4 was tried, and those over +4 only for some impurities and added protons. The defect's own images are removed by that model too, with static permittivities, and its cell is lined up with the clean stack at the far atoms. Each binding energy is calculated as a difference from the same line in a gas, and put on an absolute scale by the measured Si 2p at 107.3 eV in SiH₄ (as given in Ozaki, arXiv:1607.05544, 2016). A shift uses no measured value. The valence edge of Si₀.₅Ge₀.₅ is its bulk's, at the layer's middle in the clean stack, in each functional's own bands, and a crystal's includes spin–orbit coupling. Its distance from this cell's last filled level is our DFT code's, with r²SCAN's for PBEsol. A measurement from the Fermi level is higher by that level's height over the edge. Against measurements, this study's HSE06 values (r²SCAN's at metals) were off on average by 0.32 eV (28.4%) in 55 shifts of atoms at interfaces or defects (with the right sign in 50 of the 51 of 0.3 eV or more), 0.33 eV (12.1%) in 16 shifts between layers (with the right sign in 16 of the 16 of 0.3 eV or more) and 0.42 eV (42% of a typical shift of 1 eV) in 38 lines counted from another element's or from a metal's Fermi level. Our marks are 25% with nine right signs in ten for each of the first two groups, and 0.5 eV for the third. By those, the first misses. Without GeO₂'s values, whose miss led us to change Ge's PAW file, the first group was 0.29 eV (26.6%) off, and the first misses. 49 more measured values have no calculated one. A measured peak's assignment to a bonding is itself often inferred, and some were measured on another shell, as Ga's and Ge's 3d. Of the shifts in the first two groups, Si's 36 were 0.20 eV (10.8%) off. As a test of the frozen core, HSE06's shifts between gas molecules were set against all-electron ΔSCF in PySCF: Si 2p was, on average over 5 shifts, 0.26 eV (12%) too large. Each value is one atom's, in one small model, and atoms of one bonding differ by a few tenths of an eV in a glass. The core is frozen but for the hole."], "members": [{"member": "interstitial H, 7.9 Å into the Si₀.₅Ge₀.₅ from interface 1: Si54, 4.6 Å from the defect's centre, with bonds to three Si and one Ge", "HSE06": -0.21, "r²SCAN": -0.2, "PBEsol": -0.17}, {"member": "interstitial H, 7.9 Å into the Si₀.₅Ge₀.₅ from interface 1: Si55, bonded to the added H, with bonds to three Ge, one H and one Si", "HSE06": -0.47, "r²SCAN": -0.47, "PBEsol": -0.43}, {"member": "interstitial H, 5.1 Å into the Si₀.₅Ge₀.₅ from interface 1: Si80, bonded to the added H, with bonds to three Ge, one H and one Si", "HSE06": -0.46, "r²SCAN": -0.46, "PBEsol": -0.42}, {"member": "interstitial H, 5.1 Å into the Si₀.₅Ge₀.₅ from interface 1: Si81, 2.8 Å from the defect's centre, with bonds to four Si", "HSE06": -0.26, "r²SCAN": -0.24, "PBEsol": -0.2}, {"member": "interstitial H, 5.1 Å into the Si₀.₅Ge₀.₅ from interface 1: Si92, 2.5 Å from the defect's centre, with bonds to four Si", "HSE06": -0.32, "r²SCAN": -0.32, "PBEsol": -0.27}, {"member": "interstitial H, 0.9 Å into the Si₀.₅Ge₀.₅ from interface 1: Si102, bonded to the added H, with bonds to three Si, one Ge and one H", "HSE06": -0.44, "r²SCAN": -0.44, "PBEsol": -0.4}, {"member": "interstitial H, 0.9 Å into the Si₀.₅Ge₀.₅ from interface 1: Si121, 2.5 Å from the defect's centre, with bonds to three Si and one Ge", "HSE06": -0.32, "r²SCAN": -0.32, "PBEsol": -0.27}, {"member": "interstitial H, 1.9 Å into the Si from interface 1: Si123, 2.5 Å from the defect's centre, with bonds to three Si and one Ge", "HSE06": -0.35, "r²SCAN": -0.34, "PBEsol": -0.29}, {"member": "interstitial H, 1.9 Å into the Si from interface 1: Si129, bonded to the added H, with bonds to two Ge, two Si and one H", "HSE06": -0.44, "r²SCAN": -0.44, "PBEsol": -0.4}, {"member": "interstitial H, 1.9 Å into the Si from interface 1: Si138, 2.9 Å from the defect's centre, with bonds to four Si", "HSE06": -0.28, "r²SCAN": -0.27, "PBEsol": -0.22}, {"member": "interstitial H, 3.6 Å into the Si from interface 1: Si143, 2.6 Å from the defect's centre, with bonds to four Si", "HSE06": -0.52, "r²SCAN": -0.5, "PBEsol": -0.42}, {"member": "interstitial H, 3.6 Å into the Si from interface 1: Si153, bonded to the added H, with bonds to four Si and one H", "HSE06": -0.43, "r²SCAN": -0.42, "PBEsol": -0.37}, {"member": "interstitial H, 7.3 Å into the Si from interface 1: Si168, bonded to the added H, with bonds to four Si and one H", "HSE06": -0.43, "r²SCAN": -0.42, "PBEsol": -0.37}, {"member": "interstitial H, 7.3 Å into the Si from interface 1: Si178, 2.6 Å from the defect's centre, with bonds to four Si", "HSE06": -0.51, "r²SCAN": -0.49, "PBEsol": -0.41}], "agreement": {"margin": 0.1, "all methods": {"on_each_member's_sign": {"agree": 14, "disagree": 0}, "on_each_pair's_order": {"agree": 41, "disagree": 0, "too_close_to_tell": 50}}, "r²SCAN against HSE06": {"on_each_member's_sign": {"agree": 14, "disagree": 0}, "on_each_pair's_order": {"agree": 43, "disagree": 0, "too_close_to_tell": 48}, "mean_difference": 0.00786, "mean_absolute_difference_as_percent_of_the_mean_size": 2.0, "mean_absolute_difference_in_changes_between_members_as_percent_of_their_mean_size": 7.8}, "PBEsol against HSE06": {"on_each_member's_sign": {"agree": 14, "disagree": 0}, "on_each_pair's_order": {"agree": 41, "disagree": 0, "too_close_to_tell": 50}, "mean_difference": 0.0571, "mean_absolute_difference_as_percent_of_the_mean_size": 14.7, "mean_absolute_difference_in_changes_between_members_as_percent_of_their_mean_size": 18.4}}}, {"quantity": "the change that the defect makes in an atom's Si 2p binding energy, in eV, with the defect in charge +1", "methods_and_checks": ["XPS binding energies by ΔSCF in VASP 6.6.1, with plane waves to 420 eV and PAW potentials, in the screened hybrid HSE06, the meta-GGA r²SCAN and the GGA PBEsol, each self-consistent. A binding energy is the total energy with one core electron taken from one atom, less the ground state's, with the atoms held. The valence electrons relax about the hole. The hole is spherical and has no spin, and the other core electrons are frozen, so there are no multiplets, spin–orbit splittings, satellites or widths. The structures were relaxed beforehand in our DFT code's HSE06. The runs have the one k-point (¼, ¼, ¼). The electron leaves the cell, and the hole's periodic images are removed by this study's own solution of Komsa and Pasquarello's model, with the layers' calculated optical permittivities. That leaves a lone hole at its nearest interface, with the thick layer on each side going on for ever, and with any layer of under 8.5 Å between them as it is. No layer has free carriers. The defect has the lowest form that a search found near its site, from starts that were built by rule or proposed by learned potentials. It's named as it was built, and its bonds show what it became. Only a few of the added and near atoms have a hole. Most near ones were picked for a bond to an added atom or for the largest change of their potential in our DFT code, so they aren't typical. Each charge has the spin that a search for lower electronic states found in our DFT code, and keeps it with the hole. Of the charges that stayed at the defect, those given are up to three that HSE06 has lowest as the Fermi level crosses the gap of Si₀.₅Ge₀.₅, with the one at its top, and the neutral one of a bare O vacancy. None under −4 was tried, and those over +4 only for some impurities and added protons. The defect's own images are removed by that model too, with static permittivities, and its cell is lined up with the clean stack at the far atoms. Each binding energy is calculated as a difference from the same line in a gas, and put on an absolute scale by the measured Si 2p at 107.3 eV in SiH₄ (as given in Ozaki, arXiv:1607.05544, 2016). A shift uses no measured value. The valence edge of Si₀.₅Ge₀.₅ is its bulk's, at the layer's middle in the clean stack, in each functional's own bands, and a crystal's includes spin–orbit coupling. Its distance from this cell's last filled level is our DFT code's, with r²SCAN's for PBEsol. A measurement from the Fermi level is higher by that level's height over the edge. Against measurements, this study's HSE06 values (r²SCAN's at metals) were off on average by 0.32 eV (28.4%) in 55 shifts of atoms at interfaces or defects (with the right sign in 50 of the 51 of 0.3 eV or more), 0.33 eV (12.1%) in 16 shifts between layers (with the right sign in 16 of the 16 of 0.3 eV or more) and 0.42 eV (42% of a typical shift of 1 eV) in 38 lines counted from another element's or from a metal's Fermi level. Our marks are 25% with nine right signs in ten for each of the first two groups, and 0.5 eV for the third. By those, the first misses. Without GeO₂'s values, whose miss led us to change Ge's PAW file, the first group was 0.29 eV (26.6%) off, and the first misses. 49 more measured values have no calculated one. A measured peak's assignment to a bonding is itself often inferred, and some were measured on another shell, as Ga's and Ge's 3d. Of the shifts in the first two groups, Si's 36 were 0.20 eV (10.8%) off. As a test of the frozen core, HSE06's shifts between gas molecules were set against all-electron ΔSCF in PySCF: Si 2p was, on average over 5 shifts, 0.26 eV (12%) too large. Each value is one atom's, in one small model, and atoms of one bonding differ by a few tenths of an eV in a glass. The core is frozen but for the hole."], "members": [{"member": "interstitial H, 4.2 Å into the Si₀.₅Ge₀.₅ from interface 1: Si80, 4.0 Å from the defect's centre, with bonds to three Ge and one Si", "HSE06": 0.28, "r²SCAN": 0.26, "PBEsol": 0.23}, {"member": "interstitial H, at interface 1: Si102, 4.0 Å from the defect's centre, with bonds to three Si and one Ge", "HSE06": 0.28, "r²SCAN": 0.27, "PBEsol": 0.23}, {"member": "interstitial H, at interface 1: Si121, bonded to the added H, with bonds to three Si and one H", "HSE06": 0.83}, {"member": "interstitial H, 1.4 Å into the Si from interface 1: Si129, 4.0 Å from the defect's centre, with bonds to two Ge and two Si", "HSE06": 0.29, "r²SCAN": 0.28, "PBEsol": 0.24}, {"member": "interstitial H, 8.2 Å into the Si₀.₅Ge₀.₅ from interface 2: Si54, bonded to the added H, with bonds to three Si and one H", "HSE06": 0.82}, {"member": "interstitial H, 8.2 Å into the Si₀.₅Ge₀.₅ from interface 2: Si55, 4.9 Å from the defect's centre, with bonds to three Ge and one Si", "HSE06": 0.22, "r²SCAN": 0.2, "PBEsol": 0.17}], "agreement": {"margin": 0.1, "all methods": {"on_each_member's_sign": {"agree": 4, "disagree": 0}, "on_each_pair's_order": {"agree": 0, "disagree": 0, "too_close_to_tell": 6}}, "r²SCAN against HSE06": {"on_each_member's_sign": {"agree": 4, "disagree": 0}, "on_each_pair's_order": {"agree": 0, "disagree": 0, "too_close_to_tell": 6}, "mean_difference": -0.015, "mean_absolute_difference_as_percent_of_the_mean_size": 5.6, "mean_absolute_difference_in_changes_between_members_as_percent_of_their_mean_size": null}, "PBEsol against HSE06": {"on_each_member's_sign": {"agree": 4, "disagree": 0}, "on_each_pair's_order": {"agree": 0, "disagree": 0, "too_close_to_tell": 6}, "mean_difference": -0.05, "mean_absolute_difference_as_percent_of_the_mean_size": 18.7, "mean_absolute_difference_in_changes_between_members_as_percent_of_their_mean_size": null}}}, {"quantity": "the change that the defect makes in an atom's Ge 2p binding energy, in eV, with the defect in charge +1", "methods_and_checks": ["XPS binding energies by ΔSCF in VASP 6.6.1, with plane waves to 420 eV and PAW potentials, in the screened hybrid HSE06, the meta-GGA r²SCAN and the GGA PBEsol, each self-consistent. A binding energy is the total energy with one core electron taken from one atom, less the ground state's, with the atoms held. The valence electrons relax about the hole. The hole is spherical and has no spin, and the other core electrons are frozen, so there are no multiplets, spin–orbit splittings, satellites or widths. The structures were relaxed beforehand in our DFT code's HSE06. The runs have the one k-point (¼, ¼, ¼). The electron leaves the cell, and the hole's periodic images are removed by this study's own solution of Komsa and Pasquarello's model, with the layers' calculated optical permittivities. That leaves a lone hole at its nearest interface, with the thick layer on each side going on for ever, and with any layer of under 8.5 Å between them as it is. No layer has free carriers. The defect has the lowest form that a search found near its site, from starts that were built by rule or proposed by learned potentials. It's named as it was built, and its bonds show what it became. Only a few of the added and near atoms have a hole. Most near ones were picked for a bond to an added atom or for the largest change of their potential in our DFT code, so they aren't typical. Each charge has the spin that a search for lower electronic states found in our DFT code, and keeps it with the hole. Of the charges that stayed at the defect, those given are up to three that HSE06 has lowest as the Fermi level crosses the gap of Si₀.₅Ge₀.₅, with the one at its top, and the neutral one of a bare O vacancy. None under −4 was tried, and those over +4 only for some impurities and added protons. The defect's own images are removed by that model too, with static permittivities, and its cell is lined up with the clean stack at the far atoms. Each binding energy is calculated as a difference from the same line in a gas. A shift uses no measured value. The valence edge of Si₀.₅Ge₀.₅ is its bulk's, at the layer's middle in the clean stack, in each functional's own bands, and a crystal's includes spin–orbit coupling. Its distance from this cell's last filled level is our DFT code's, with r²SCAN's for PBEsol. A measurement from the Fermi level is higher by that level's height over the edge. Against measurements, this study's HSE06 values (r²SCAN's at metals) were off on average by 0.32 eV (28.4%) in 55 shifts of atoms at interfaces or defects (with the right sign in 50 of the 51 of 0.3 eV or more), 0.33 eV (12.1%) in 16 shifts between layers (with the right sign in 16 of the 16 of 0.3 eV or more) and 0.42 eV (42% of a typical shift of 1 eV) in 38 lines counted from another element's or from a metal's Fermi level. Our marks are 25% with nine right signs in ten for each of the first two groups, and 0.5 eV for the third. By those, the first misses. Without GeO₂'s values, whose miss led us to change Ge's PAW file, the first group was 0.29 eV (26.6%) off, and the first misses. 49 more measured values have no calculated one. A measured peak's assignment to a bonding is itself often inferred, and some were measured on another shell, as Ga's and Ge's 3d. Of the shifts in the first two groups, Ge's 5 were 0.70 eV (39%) off, too small. As a test of the frozen core, HSE06's shifts between gas molecules were set against all-electron ΔSCF in PySCF: Ge 2p was, on average over 4 shifts, 0.04 eV (1%) too large. Each value is one atom's, in one small model, and atoms of one bonding differ by a few tenths of an eV in a glass. The core is frozen but for the hole."], "members": [{"member": "interstitial H, at interface 1: Ge111, bonded to the added H, with bonds to two Si, one Ge and one H", "HSE06": 0.99}, {"member": "interstitial H, 8.2 Å into the Si₀.₅Ge₀.₅ from interface 2: Ge64, bonded to the added H, with bonds to two Ge, one H and one Si", "HSE06": 0.97}]}]}